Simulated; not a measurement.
{"formula": "Ba3In2O5Te", "space_group": "P4/mmm", "property": "Seebeck coefficient against doping and temperature", "of": {"carriers": "electrons"}, "method": {"name": "Boltzmann equation at a constant relaxation time, on r²SCAN's bands with spin–orbit coupling", "program": "The DFT code and BoltzTraP2 26.3.1", "known_error": "In our tests on six undoped semimetals at 300 K, it had the wrong sign in four, and missed the measured coefficients by 9 to 177 μV/K. In later tests with the DFT code on ScAs and WSi₂, whose bands overlap by over 1 eV, it had the right signs, and missed their small coefficients by up to 7 μV/K. In our tests on 18 doped crystals with gaps under 1 eV in r²SCAN, it missed 76 measured coefficients by 24 μV/K in the median, and nine in ten by under 100. Our checks add no k-points between the lines that a note describes, so a value can occasionally be off by several times what they show, above all where many bands cross near an edge, as in a supercell."}, "notes": ["The undoped values hang on the gap, and the coefficient above all on the assumption that electrons and holes have the same relaxation time.", "Each mass is that of one parabolic band with as many electrons and the same conductivity or Seebeck coefficient. Those are of the electrons alone, and count the undoped crystal's own among them.", "The values without an axis are for grains of all orientations side by side.", "While one sign of carrier conducts, the coefficient depends on how the relaxation time changes with energy, and not on its length. The second set of values has scattering in proportion to the density of states, which in doped crystals missed measurements by more, nearly always falling short, and sometimes had the wrong sign.", "Doping only moves the Fermi level in the static crystal's bands, which is crude at 10²¹ per cm³. Phonon drag and polarons are left out, and whether the crystal can be so doped or so heated isn't calculated.", "The remaining notes are on the crystal's structure and ground state.", "The gap of an oxide of Zn, Cd, In or tetravalent Sn in r²SCAN is often half the real one.", "With spin–orbit coupling a gap in r²SCAN is usually too narrow, so it needn't be nearer the real one than the gap without."], "caution": "Some of these results are doubtful; see the notes after them.", "structure": {"cell": {"a": 4.266, "c": 11.963}, "sites": [["Ba", "1a", 0, 0, 0], ["Ba", "2g", 0, 0, 0.3347], ["In", "2h", 0.5, 0.5, 0.1727], ["O", "1c", 0.5, 0.5, 0], ["O", "4i", 0, 0.5, 0.1942], ["Te", "1d", 0.5, 0.5, 0.5]], "relaxed_in": "r²SCAN", "starting_structure": "a calculated one, made by putting other elements into a structure from the Materials Project or the Crystallography Open Database and relaxing it with the learned potential PET-OMat"}, "values": {"net_doping_per_cm3": [1e+18, 1e+19, 1e+20, 1e+21], "seebeck_coefficient_microvolt_per_K": {"300 K": [-74, -106, -33, null], "600 K": [-69, -94, -66, null], "900 K": [-66, -79, -90, null]}, "seebeck_coefficient_with_scattering_by_density_of_states_microvolt_per_K": {"300 K": [-116, -76, -16, null], "600 K": [-110, -99, -33, null], "900 K": [-104, -99, -51, null]}, "seebeck_coefficient_by_axis_microvolt_per_K": {"a": {"300 K": [-29, -99, -34, null], "600 K": [-25, -64, -67, null], "900 K": [-23, -43, -90, null]}, "c": {"300 K": [-177, -119, -32, null], "600 K": [-171, -153, -64, null], "900 K": [-165, -157, -91, null]}}, "conductivity_over_relaxation_time_1e18_per_ohm_m_s": {"300 K": [0.67, 1.3, 10, null], "600 K": [2.1, 2.4, 10, null], "900 K": [4.0, 4.3, 10, null]}, "conductivity_over_relaxation_time_by_axis_1e18_per_ohm_m_s": {"a": {"300 K": [0.7, 1.3, 9.6, null], "600 K": [2.2, 2.4, 9.5, null], "900 K": [4.2, 4.4, 9.6, null]}, "c": {"300 K": [0.62, 1.5, 11, null], "600 K": [1.9, 2.4, 11, null], "900 K": [3.6, 4.1, 11, null]}}, "undoped_seebeck_coefficient_microvolt_per_K": {"300 K": -60, "600 K": -65, "900 K": -64}, "undoped_seebeck_coefficient_with_scattering_by_density_of_states_microvolt_per_K": {"300 K": -120, "600 K": -111, "900 K": -105}, "undoped_seebeck_coefficient_by_axis_microvolt_per_K": {"a": {"300 K": -9, "600 K": -19, "900 K": -20}, "c": {"300 K": -185, "600 K": -173, "900 K": -166}}, "undoped_conductivity_over_relaxation_time_1e18_per_ohm_m_s": {"300 K": 0.64, "600 K": 2.0, "900 K": 4.0}, "undoped_conductivity_over_relaxation_time_by_axis_1e18_per_ohm_m_s": {"a": {"300 K": 0.68, "600 K": 2.1, "900 K": 4.2}, "c": {"300 K": 0.56, "600 K": 1.8, "900 K": 3.6}}, "undoped_carriers_of_each_sign_per_cm3": {"300 K": 3.9e+18, "600 K": 1.4e+19, "900 K": 3e+19}, "fermi_level_above_the_conduction_band_bottom_eV": {"300 K": [0.03, 0.08, 0.33, null], "600 K": [0.07, 0.1, 0.32, null], "900 K": [0.11, 0.13, 0.31, null]}, "conductivity_mass_in_electron_masses": {"300 K": [0.22, 0.23, 0.28, null], "600 K": [0.24, 0.25, 0.28, null], "900 K": [0.26, 0.26, 0.29, null]}, "seebeck_mass_in_electron_masses": {"300 K": [0.21, 0.21, 0.24, null], "600 K": [0.22, 0.22, 0.24, null], "900 K": [0.23, 0.23, 0.25, null]}, "highest_power_factor_over_relaxation_time_1e10_W_per_m_K2_s": {"300 K": 1.7, "600 K": 4.6, "900 K": 8.2}, "doping_at_that_power_factor_per_cm3": {"300 K": 2e+19, "600 K": 6e+19, "900 K": 1e+20}, "seebeck_coefficient_at_that_power_factor_microvolt_per_K": {"300 K": -88, "600 K": -87, "900 K": -86}, "with_a_coefficient_of_at_least_100_microvolt_per_K": {"highest_power_factor_over_relaxation_time_1e10_W_per_m_K2_s": {"300 K": 1.6, "600 K": 4.3, "900 K": 7.4}, "doping_at_that_power_factor_per_cm3": {"300 K": 1e+19, "600 K": 4e+19, "900 K": 7e+19}, "seebeck_coefficient_at_that_power_factor_microvolt_per_K": {"300 K": -100, "600 K": -100, "900 K": -100}}, "gap_of_these_bands_eV": 0.03}, "ground_state": {"method": "r²SCAN", "program": "dft", "energy_above_hull_meV_per_atom": 0, "magnetic_order": "none"}, "notes_on_the_results": {"notes": ["The undoped crystal's own electrons and holes change the coefficient by 10 μV/K or more up to 10¹⁹ per cm³ at 300 K, up to 10¹⁹ at 600 K and up to 10¹⁹ at 900 K, and the second set's often at heavier doping and lower temperature too. Those values hang on the gap, and on giving electrons and holes the same relaxation time. r²SCAN usually makes a gap too narrow. HSE06 gives these bands a gap of 0.42 eV.", "The bands have a gap of 0.03 eV, against a gap of 0.25 eV without spin–orbit coupling. A narrow gap or an overlap can change much with the method, and these results with it.", "Within 0.3 eV of their bottom, the conduction bands have minima at Γ (one valley).", "The sums count the calculated bands' states within 1.2 eV of the band edges, with BoltzTraP2's limit on the Fermi function's argument (fd._FD_XMAX) set to 60. For the second set, our script finds the mean squared velocity at each energy in bins of 0.005 meV, on up to eight randomly shifted k-meshes.", "BoltzTraP2 interpolated the bands from 434 k-points that symmetry leaves distinct, and misses further points near the edges by about 1 meV. The crystal's lattice planes lie up to 12.0 Å apart, so each k-point near a band edge was put on a line of 16 across the zone, at right angles to those planes. As a check, the sums were repeated with lines of half as many, and with a Fourier series that is smoother from one line to the next, and on a coarser mesh of the interpolated bands, each time with other random shifts. That changes the given tables of Seebeck coefficients and conductivities by 2% or less, with a coefficient's size taken as at least 86 μV/K and at most 500.", "A null Seebeck coefficient at one doping is where the Fermi level would lie over 0.5 eV beyond the gap, which wasn't calculated.", "The highest power factor is sought among the dopings of 10¹⁷ to 10²¹ per cm³ that give the coefficient the carriers' own sign, and leave the Fermi level within 0.5 eV of the gap. At 300, 600 and 900 K its coefficient is under 100 μV/K in size, so the carriers' own conduction of heat would leave a poor thermoelectric."]}, "run_times": {"this_property": ["r²SCAN+SOC single point with band energies, 4 runs (11 atoms, 100 k-points): from 5 s (bands at 3 k-points) to 13 s (bands at 86 k-points) on 16 vCPUs (AMD EPYC), summing to 34 s.", "r²SCAN+SOC single point with band energies, 2 runs (11 atoms, 100 k-points, bands at 149 k-points): 1.7 to 1.8 min each on 4 vCPUs (Intel Xeon).", "BoltzTraP2, band interpolation and Boltzmann transport, 4 runs (11 atoms, 4 bands): from 11 s to 22 s (both of those: 434 irreducible k-points) on 4 vCPUs (Intel Xeon), summing to 61 s.", "BoltzTraP2, band interpolation and search for valleys (11 atoms, 4 bands, 142 irreducible k-points): 5 s on 4 vCPUs (Intel Xeon).", "Together these used 27 vCPU-minutes."]}}